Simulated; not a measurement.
{"formula": "SeO2", "space_group": "Pmc2_1", "property": "infrared spectrum", "method": {"name": "r²SCAN+rVV10, from the harmonic vibrations at Γ and the Born charges, with the response to a field in r²SCAN", "program": "dft", "known_error": "In our tests of r²SCAN on 200 measured infrared and Raman lines of 41 crystals, half of the frequencies were within 1.6% and nine in ten within 7%, soft ones worst, but no intensity was compared with a measurement."}, "notes": ["By symmetry, the optical modes are 14A2, seen in Raman spectra alone; and 21A1 + 13B1 + 21B2, seen in both Raman and infrared spectra.", "Only a few kinds of bond are examined in naming a mode's motion, so it may also stretch others.", "The lines are at their harmonic, transverse frequencies. Stability away from Γ wasn't calculated. Intensities are areas, averaged over directions and for a mole of the formula as it's written. A relative one has the largest as 100, and is null where symmetry forbids the line. Brackets give the direction of the field that is absorbed. Only the main shares of the kinetic energy are given.", "The remaining notes are on the crystal's structure and ground state.", "A crystal with this formula and space group has been made, but this one began from another, predicted structure, and needn't have the same arrangement of atoms.", "The gap in r²SCAN+rVV10 is typically 20 to 30% too narrow, by our tests."], "caution": "The crystal's structure or ground state is in some doubt; see the notes after the results.", "values": {"infrared_active_lines": 55, "strongest_line_cm-1": 509, "its_intensity_km_per_mol": 362, "total_intensity_km_per_mol": 2162, "highest_polar_longitudinal_frequency_cm-1": 958, "lines": [{"frequency_cm-1": 32, "symmetry": "A2", "relative_intensity": null, "raman_active": true, "kinetic_energy": "Se 74%, O 26%"}, {"frequency_cm-1": 33, "symmetry": "A1 (∥ c)", "relative_intensity": 0, "raman_active": true, "kinetic_energy": "Se 73%, O 27%"}, {"frequency_cm-1": 36, "symmetry": "A2", "relative_intensity": null, "raman_active": true, "kinetic_energy": "Se 73%, O 27%"}, {"frequency_cm-1": 37, "symmetry": "A1 (∥ c)", "relative_intensity": 0, "raman_active": true, "kinetic_energy": "Se 70%, O 30%"}, {"frequency_cm-1": 45, "symmetry": "B1 (∥ a)", "relative_intensity": 0, "raman_active": true, "kinetic_energy": "Se 74%, O 26%"}, {"frequency_cm-1": 52, "symmetry": "B2 (∥ b)", "relative_intensity": 0, "raman_active": true, "kinetic_energy": "Se 72%, O 28%"}, {"frequency_cm-1": 68, "symmetry": "B2 (∥ b)", "relative_intensity": 0, "raman_active": true, "kinetic_energy": "Se 68%, O 32%"}, {"frequency_cm-1": 79, "symmetry": "B2 (∥ b)", "relative_intensity": 0, "raman_active": true, "kinetic_energy": "Se 69%, O 31%"}, {"frequency_cm-1": 107, "symmetry": "A1 (∥ c)", "relative_intensity": 0, "raman_active": true, "kinetic_energy": "Se 60%, O 40%"}, {"frequency_cm-1": 118, "symmetry": "B1 (∥ a)", "relative_intensity": 1, "raman_active": true, "kinetic_energy": "O 96%"}, {"frequency_cm-1": 122, "symmetry": "A2", "relative_intensity": null, "raman_active": true, "kinetic_energy": "O 97%"}, {"frequency_cm-1": 122, "symmetry": "B2 (∥ b)", "relative_intensity": 0, "raman_active": true, "kinetic_energy": "Se 58%, O 42%"}, {"frequency_cm-1": 125, "symmetry": "A1 (∥ c)", "relative_intensity": 0, "raman_active": true, "kinetic_energy": "Se 61%, O 39%"}, {"frequency_cm-1": 138, "symmetry": "B2 (∥ b)", "relative_intensity": 0, "raman_active": true, "kinetic_energy": "Se 59%, O 41%"}, {"frequency_cm-1": 145, "symmetry": "A2", "relative_intensity": null, "raman_active": true, "kinetic_energy": "O 98%"}, {"frequency_cm-1": 145, "symmetry": "A1 (∥ c)", "relative_intensity": 0, "raman_active": true, "kinetic_energy": "Se 69%, O 31%"}, {"frequency_cm-1": 150, "symmetry": "B1 (∥ a)", "relative_intensity": 9, "raman_active": true, "kinetic_energy": "O 98%"}, {"frequency_cm-1": 152, "symmetry": "A1 (∥ c)", "relative_intensity": 0, "raman_active": true, "kinetic_energy": "O 51%, Se 49%"}, {"frequency_cm-1": 170, "symmetry": "B2 (∥ b)", "relative_intensity": 0, "raman_active": true, "kinetic_energy": "Se 56%, O 44%"}, {"frequency_cm-1": 176, "symmetry": "B2 (∥ b)", "relative_intensity": 0, "raman_active": true, "kinetic_energy": "Se 60%, O 40%"}, {"frequency_cm-1": 176, "symmetry": "A1 (∥ c)", "relative_intensity": 3, "raman_active": true, "kinetic_energy": "Se 57%, O 43%"}, {"frequency_cm-1": 187, "symmetry": "B1 (∥ a)", "relative_intensity": 0, "raman_active": true, "kinetic_energy": "Se 76%, O 24%"}, {"frequency_cm-1": 188, "symmetry": "A2", "relative_intensity": null, "raman_active": true, "kinetic_energy": "Se 76%, O 24%"}, {"frequency_cm-1": 192, "symmetry": "A2", "relative_intensity": null, "raman_active": true, "kinetic_energy": "Se 75%, O 25%"}, {"frequency_cm-1": 193, "symmetry": "B1 (∥ a)", "relative_intensity": 0, "raman_active": true, "kinetic_energy": "Se 76%, O 24%"}, {"frequency_cm-1": 244, "symmetry": "A2", "relative_intensity": null, "raman_active": true, "kinetic_energy": "O 97%"}, {"frequency_cm-1": 245, "symmetry": "B1 (∥ a)", "relative_intensity": 10, "raman_active": true, "kinetic_energy": "O 97%"}, {"frequency_cm-1": 257, "symmetry": "A2", "relative_intensity": null, "raman_active": true, "kinetic_energy": "O 92%"}, {"frequency_cm-1": 260, "symmetry": "B1 (∥ a)", "relative_intensity": 38, "raman_active": true, "kinetic_energy": "O 91%"}, {"frequency_cm-1": 263, "symmetry": "B1 (∥ a)", "relative_intensity": 76, "raman_active": true, "kinetic_energy": "O 84%, Se 16%"}, {"frequency_cm-1": 267, "symmetry": "A1 (∥ c)", "relative_intensity": 0, "raman_active": true, "kinetic_energy": "O 62%, Se 38%"}, {"frequency_cm-1": 267, "symmetry": "B2 (∥ b)", "relative_intensity": 3, "raman_active": true, "kinetic_energy": "O 64%, Se 36%"}, {"frequency_cm-1": 270, "symmetry": "A1 (∥ c)", "relative_intensity": 8, "raman_active": true, "kinetic_energy": "O 65%, Se 35%"}, {"frequency_cm-1": 273, "symmetry": "B2 (∥ b)", "relative_intensity": 3, "raman_active": true, "kinetic_energy": "O 68%, Se 32%"}, {"frequency_cm-1": 275, "symmetry": "A1 (∥ c)", "relative_intensity": 5, "raman_active": true, "kinetic_energy": "O 67%, Se 33%"}, {"frequency_cm-1": 277, "symmetry": "A2", "relative_intensity": null, "raman_active": true, "kinetic_energy": "O 80%, Se 20%"}, {"frequency_cm-1": 279, "symmetry": "A2", "relative_intensity": null, "raman_active": true, "kinetic_energy": "O 87%"}, {"frequency_cm-1": 289, "symmetry": "B1 (∥ a)", "relative_intensity": 0, "raman_active": true, "kinetic_energy": "O 84%, Se 16%"}, {"frequency_cm-1": 302, "symmetry": "B2 (∥ b)", "relative_intensity": 3, "raman_active": true, "kinetic_energy": "O 64%, Se 36%"}, {"frequency_cm-1": 303, "symmetry": "B2 (∥ b)", "relative_intensity": 19, "raman_active": true, "kinetic_energy": "O 69%, Se 31%"}, {"frequency_cm-1": 308, "symmetry": "A1 (∥ c)", "relative_intensity": 0, "raman_active": true, "kinetic_energy": "O 70%, Se 30%"}, {"frequency_cm-1": 344, "symmetry": "B2 (∥ b)", "relative_intensity": 0, "raman_active": true, "kinetic_energy": "O 86%"}, {"frequency_cm-1": 345, "symmetry": "A1 (∥ c)", "relative_intensity": 0, "raman_active": true, "kinetic_energy": "O 85%, Se 15%"}, {"frequency_cm-1": 353, "symmetry": "A1 (∥ c)", "relative_intensity": 0, "raman_active": true, "kinetic_energy": "O 84%, Se 16%"}, {"frequency_cm-1": 355, "symmetry": "B2 (∥ b)", "relative_intensity": 0, "raman_active": true, "kinetic_energy": "O 86%"}, {"frequency_cm-1": 493, "symmetry": "B1 (∥ a)", "relative_intensity": 68, "raman_active": true, "kinetic_energy": "O 95%", "motion": "stretches Se–O"}, {"frequency_cm-1": 494, "symmetry": "A2", "relative_intensity": null, "raman_active": true, "kinetic_energy": "O 96%", "motion": "stretches Se–O"}, {"frequency_cm-1": 509, "symmetry": "B1 (∥ a)", "relative_intensity": 100, "raman_active": true, "kinetic_energy": "O 96%", "motion": "stretches Se–O"}, {"frequency_cm-1": 510, "symmetry": "A2", "relative_intensity": null, "raman_active": true, "kinetic_energy": "O 96%", "motion": "stretches Se–O"}, {"frequency_cm-1": 512, "symmetry": "B1 (∥ a)", "relative_intensity": 1, "raman_active": true, "kinetic_energy": "O 78%, Se 22%", "motion": "stretches Se–O"}, {"frequency_cm-1": 515, "symmetry": "A2", "relative_intensity": null, "raman_active": true, "kinetic_energy": "O 77%, Se 23%"}, {"frequency_cm-1": 517, "symmetry": "A2", "relative_intensity": null, "raman_active": true, "kinetic_energy": "O 77%, Se 23%", "motion": "stretches Se–O"}, {"frequency_cm-1": 521, "symmetry": "B1 (∥ a)", "relative_intensity": 0, "raman_active": true, "kinetic_energy": "O 77%, Se 23%"}, {"frequency_cm-1": 575, "symmetry": "A1 (∥ c)", "relative_intensity": 22, "raman_active": true, "kinetic_energy": "O 75%, Se 25%"}, {"frequency_cm-1": 591, "symmetry": "B2 (∥ b)", "relative_intensity": 11, "raman_active": true, "kinetic_energy": "O 76%, Se 24%", "motion": "stretches Se–O"}, {"frequency_cm-1": 592, "symmetry": "A1 (∥ c)", "relative_intensity": 0, "raman_active": true, "kinetic_energy": "O 76%, Se 24%", "motion": "stretches Se–O"}, {"frequency_cm-1": 594, "symmetry": "B2 (∥ b)", "relative_intensity": 7, "raman_active": true, "kinetic_energy": "O 76%, Se 24%", "motion": "stretches Se–O"}, {"frequency_cm-1": 694, "symmetry": "A1 (∥ c)", "relative_intensity": 32, "raman_active": true, "kinetic_energy": "O 93%", "motion": "stretches Se–O"}, {"frequency_cm-1": 706, "symmetry": "A1 (∥ c)", "relative_intensity": 1, "raman_active": true, "kinetic_energy": "O 91%", "motion": "stretches Se–O"}, {"frequency_cm-1": 714, "symmetry": "B2 (∥ b)", "relative_intensity": 74, "raman_active": true, "kinetic_energy": "O 92%", "motion": "stretches Se–O"}, {"frequency_cm-1": 717, "symmetry": "B2 (∥ b)", "relative_intensity": 22, "raman_active": true, "kinetic_energy": "O 91%", "motion": "stretches Se–O"}, {"frequency_cm-1": 891, "symmetry": "A1 (∥ c)", "relative_intensity": 30, "raman_active": true, "kinetic_energy": "O 85%", "motion": "stretches Se–O"}, {"frequency_cm-1": 913, "symmetry": "B2 (∥ b)", "relative_intensity": 11, "raman_active": true, "kinetic_energy": "O 85%", "motion": "stretches Se–O"}, {"frequency_cm-1": 916, "symmetry": "B2 (∥ b)", "relative_intensity": 14, "raman_active": true, "kinetic_energy": "O 85%, Se 15%", "motion": "stretches Se–O"}, {"frequency_cm-1": 919, "symmetry": "A1 (∥ c)", "relative_intensity": 0, "raman_active": true, "kinetic_energy": "O 86%", "motion": "stretches Se–O"}, {"frequency_cm-1": 921, "symmetry": "A1 (∥ c)", "relative_intensity": 3, "raman_active": true, "kinetic_energy": "O 86%", "motion": "stretches Se–O"}, {"frequency_cm-1": 932, "symmetry": "B2 (∥ b)", "relative_intensity": 0, "raman_active": true, "kinetic_energy": "O 85%, Se 15%", "motion": "stretches Se–O"}, {"frequency_cm-1": 933, "symmetry": "A1 (∥ c)", "relative_intensity": 0, "raman_active": true, "kinetic_energy": "O 85%, Se 15%", "motion": "stretches Se–O"}, {"frequency_cm-1": 934, "symmetry": "B2 (∥ b)", "relative_intensity": 13, "raman_active": true, "kinetic_energy": "O 85%", "motion": "stretches Se–O"}]}, "structure": {"cell": {"a": 5.081, "b": 4.496, "c": 14.603}, "sites": [["Se", "2a", 0, -0.0423, 0], ["Se", "2a", 0, 0.5254, 0.2521], ["Se", "2b", 0.5, 0.0875, 0.8103], ["Se", "2b", 0.5, 0.335, 0.0629], ["O", "2a", 0, 0.1737, 0.2781], ["O", "2a", 0, 0.3976, 0.52], ["O", "2b", 0.5, -0.0574, 0.9124], ["O", "2b", 0.5, 0.5252, 0.6658], ["O", "4c", 0.249, 0.0593, 0.0831], ["O", "4c", 0.2502, 0.6367, 0.3327]], "relaxed_in": "r²SCAN+rVV10", "starting_structure": "a calculated one from the Alexandria database"}, "ground_state": {"method": "r²SCAN+rVV10", "program": "dft", "energy_above_hull_meV_per_atom": 0, "magnetic_order": "none"}, "notes_on_the_results": {"notes": ["The Born charges, as means over directions and each element's atoms, are 3.51 for Se and −1.76 for O. A line's dipole needn't follow from the mean Born charges, since their principal values run from 2.28 to 4.49 for Se and from −4.02 to −0.75 for O.", "The remaining notes are on the crystal's structure and ground state.", "The crystal's relaxation moved far from the starting structure."]}, "run_times": {"this_property": ["r²SCAN+rVV10 finite-difference Γ-point phonons with their ground state (24 atoms, 32 k-points): 5.4 min on 16 vCPUs (Intel Xeon).", "r²SCAN DFPT permittivity and Born charges with their ground state (24 atoms, 32 k-points, further k-points of its own for the field's response): 15 s on 16 vCPUs (AMD EPYC).", "Together these used 90 vCPU-minutes."]}}